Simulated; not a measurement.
{"series": "Core levels after adsorption of Hf(NMe2)4 on AlN(0001)", "what_changes": "how the surface is ended", "about": "These values are gathered from the members' own records, and the series may have further members that aren't given here. A pair of members is compared in the methods that have both. The methods disagree on it if two put it in opposite orders, each by more than any stated margin, and it's otherwise too close to tell if one is within that margin. Signs are counted likewise. A percentage is null where the mean size is within the margin. Agreement between methods doesn't show that they're right.", "quantities": [{"quantity": "Hf 4f7/2 binding energy from the clean face's vacuum level, in eV", "methods_and_checks": ["Plane-wave PAW DFT in VASP 6.6.1, as the difference of total energies with and without a core hole, corrected on a surface for the hole's periodic images. Each functional takes the same structure, which r²SCAN+rVV10 in our DFT code relaxed, mostly from a learned potential's proposal. Each element's binding energies are tied to one measured line, so the functionals' agreement on their size shows little, and it's their changes between members that test them. The runs have a frozen core, and on our test molecules r²SCAN's 2p shifts of Al, Si, P and S were on average 6 to 7% larger than all-electron PySCF's, by up to 0.6 eV, and some metals' were off by as large a share or more. A small shift whose initial- and final-state parts nearly cancel can be off by a larger one. A member with unlike atoms of an element gives the sort that its note names. Unless the quantity names an element, that atom can be of another element from one member to the next, as the one that binds comes first. Outside metals each face has its own zero, its vacuum level, so a change of binding energy between faces includes that of their potentials, and spectra wouldn't show it as it stands. Members can differ in their site and coverage, and their own records have the known errors."], "members": [{"member": "AlN(0001), with three F for every four top Al atoms", "note": "4f7/2 of Hf in Hf(NMe2)4, bonded to 4 N, and to 2 F of the surface; its own record has a doubt; its sort is unchecked against measurements", "r²SCAN": 22.21, "HSE06": 22.26, "PBEsol": 21.91}, {"member": "AlN(0001), with OH on three in four of the top Al atoms and H₂O on the rest", "note": "4f7/2 of Hf in Hf(NMe2)4, bonded to 4 N, and to O of the surface; its own record has a doubt; its sort is unchecked against measurements", "r²SCAN": 20.26, "HSE06": 20.28, "PBEsol": 19.95}], "agreement": {"margin": 0.1, "all methods": {"on_each_member's_sign": {"agree": 2, "disagree": 0}, "on_each_pair's_order": {"agree": 1, "disagree": 0}}, "HSE06 against r²SCAN": {"on_each_member's_sign": {"agree": 2, "disagree": 0}, "on_each_pair's_order": {"agree": 1, "disagree": 0}, "mean_difference": 0.035, "mean_absolute_difference_as_percent_of_the_mean_size": 0.2, "mean_absolute_difference_in_changes_between_members_as_percent_of_their_mean_size": 1.5}, "PBEsol against r²SCAN": {"on_each_member's_sign": {"agree": 2, "disagree": 0}, "on_each_pair's_order": {"agree": 1, "disagree": 0}, "mean_difference": -0.305, "mean_absolute_difference_as_percent_of_the_mean_size": 1.4, "mean_absolute_difference_in_changes_between_members_as_percent_of_their_mean_size": 0.5}}}, {"quantity": "shift from free Hf(NMe2)4's Hf bonded to 4 N, in eV", "methods_and_checks": ["Plane-wave PAW DFT in VASP 6.6.1, as the difference of total energies with and without a core hole, corrected on a surface for the hole's periodic images. Each functional takes the same structure, which r²SCAN+rVV10 in our DFT code relaxed, mostly from a learned potential's proposal. Each element's binding energies are tied to one measured line, so the functionals' agreement on their size shows little, and it's their changes between members that test them. The runs have a frozen core, and on our test molecules r²SCAN's 2p shifts of Al, Si, P and S were on average 6 to 7% larger than all-electron PySCF's, by up to 0.6 eV, and some metals' were off by as large a share or more. A small shift whose initial- and final-state parts nearly cancel can be off by a larger one. A member with unlike atoms of an element gives the sort that its note names. Unless the quantity names an element, that atom can be of another element from one member to the next, as the one that binds comes first. Outside metals each face has its own zero, its vacuum level, so a change of binding energy between faces includes that of their potentials, and spectra wouldn't show it as it stands. Members can differ in their site and coverage, and their own records have the known errors."], "members": [{"member": "AlN(0001), with three F for every four top Al atoms", "note": "4f7/2 of Hf in Hf(NMe2)4, bonded to 4 N, and to 2 F of the surface; counted from free Hf(NMe2)4's Hf bonded to 4 N; its own record has a doubt; its sort is unchecked against measurements", "r²SCAN": 2.02, "HSE06": 2.07, "PBEsol": 1.99}, {"member": "AlN(0001), with OH on three in four of the top Al atoms and H₂O on the rest", "note": "4f7/2 of Hf in Hf(NMe2)4, bonded to 4 N, and to O of the surface; counted from free Hf(NMe2)4's Hf bonded to 4 N; its own record has a doubt; its sort is unchecked against measurements", "r²SCAN": 0.06, "HSE06": 0.09, "PBEsol": 0.03}], "agreement": {"margin": 0.1, "all methods": {"on_each_member's_sign": {"agree": 1, "disagree": 0, "too_close_to_tell": 1}, "on_each_pair's_order": {"agree": 1, "disagree": 0}}, "HSE06 against r²SCAN": {"on_each_member's_sign": {"agree": 1, "disagree": 0, "too_close_to_tell": 1}, "on_each_pair's_order": {"agree": 1, "disagree": 0}, "mean_difference": 0.04, "mean_absolute_difference_as_percent_of_the_mean_size": 3.8, "mean_absolute_difference_in_changes_between_members_as_percent_of_their_mean_size": 1.0}, "PBEsol against r²SCAN": {"on_each_member's_sign": {"agree": 1, "disagree": 0, "too_close_to_tell": 1}, "on_each_pair's_order": {"agree": 1, "disagree": 0}, "mean_difference": -0.03, "mean_absolute_difference_as_percent_of_the_mean_size": 2.9, "mean_absolute_difference_in_changes_between_members_as_percent_of_their_mean_size": 0.0}}}, {"quantity": "N 1s binding energy from the clean face's vacuum level, in eV", "methods_and_checks": ["Plane-wave PAW DFT in VASP 6.6.1, as the difference of total energies with and without a core hole, corrected on a surface for the hole's periodic images. Each functional takes the same structure, which r²SCAN+rVV10 in our DFT code relaxed, mostly from a learned potential's proposal. Each element's binding energies are tied to one measured line, so the functionals' agreement on their size shows little, and it's their changes between members that test them. The runs have a frozen core, and on our test molecules r²SCAN's 2p shifts of Al, Si, P and S were on average 6 to 7% larger than all-electron PySCF's, by up to 0.6 eV, and some metals' were off by as large a share or more. A small shift whose initial- and final-state parts nearly cancel can be off by a larger one. A member with unlike atoms of an element gives the sort that its note names. Unless the quantity names an element, that atom can be of another element from one member to the next, as the one that binds comes first. Outside metals each face has its own zero, its vacuum level, so a change of binding energy between faces includes that of their potentials, and spectra wouldn't show it as it stands. Members can differ in their site and coverage, and their own records have the known errors."], "members": [{"member": "AlN(0001), with three F for every four top Al atoms", "note": "1s of N in Hf(NMe2)4, bonded to 2 C and Hf, and to Al of the surface; its own record has a doubt; its sort is unchecked against measurements", "r²SCAN": 404.6, "HSE06": 404.73, "PBEsol": 404.74}, {"member": "AlN(0001), with OH on three in four of the top Al atoms and H₂O on the rest", "note": "1s of N in Hf(NMe2)4, bonded to 2 C and Hf; the mean of 1 at 402.06 and 3 at 402.58 in r²SCAN; its own record has a doubt; its sort is unchecked against measurements", "r²SCAN": 402.45, "HSE06": 402.5, "PBEsol": 402.63}], "agreement": {"margin": 0.1, "all methods": {"on_each_member's_sign": {"agree": 2, "disagree": 0}, "on_each_pair's_order": {"agree": 1, "disagree": 0}}, "HSE06 against r²SCAN": {"on_each_member's_sign": {"agree": 2, "disagree": 0}, "on_each_pair's_order": {"agree": 1, "disagree": 0}, "mean_difference": 0.09, "mean_absolute_difference_as_percent_of_the_mean_size": 0.0, "mean_absolute_difference_in_changes_between_members_as_percent_of_their_mean_size": 3.7}, "PBEsol against r²SCAN": {"on_each_member's_sign": {"agree": 2, "disagree": 0}, "on_each_pair's_order": {"agree": 1, "disagree": 0}, "mean_difference": 0.16, "mean_absolute_difference_as_percent_of_the_mean_size": 0.0, "mean_absolute_difference_in_changes_between_members_as_percent_of_their_mean_size": 1.9}}}, {"quantity": "shift from free Hf(NMe2)4's N bonded to 2 C and Hf, in eV", "methods_and_checks": ["Plane-wave PAW DFT in VASP 6.6.1, as the difference of total energies with and without a core hole, corrected on a surface for the hole's periodic images. Each functional takes the same structure, which r²SCAN+rVV10 in our DFT code relaxed, mostly from a learned potential's proposal. Each element's binding energies are tied to one measured line, so the functionals' agreement on their size shows little, and it's their changes between members that test them. The runs have a frozen core, and on our test molecules r²SCAN's 2p shifts of Al, Si, P and S were on average 6 to 7% larger than all-electron PySCF's, by up to 0.6 eV, and some metals' were off by as large a share or more. A small shift whose initial- and final-state parts nearly cancel can be off by a larger one. A member with unlike atoms of an element gives the sort that its note names. Unless the quantity names an element, that atom can be of another element from one member to the next, as the one that binds comes first. Outside metals each face has its own zero, its vacuum level, so a change of binding energy between faces includes that of their potentials, and spectra wouldn't show it as it stands. Members can differ in their site and coverage, and their own records have the known errors."], "members": [{"member": "AlN(0001), with three F for every four top Al atoms", "note": "1s of N in Hf(NMe2)4, bonded to 2 C and Hf, and to Al of the surface; counted from free Hf(NMe2)4's N bonded to 2 C and Hf; its own record has a doubt; its sort is unchecked against measurements", "r²SCAN": 1.64, "HSE06": 1.72, "PBEsol": 1.61}, {"member": "AlN(0001), with OH on three in four of the top Al atoms and H₂O on the rest", "note": "1s of N in Hf(NMe2)4, bonded to 2 C and Hf; the mean of 1 at -0.90 and 3 at -0.38 in r²SCAN; counted from free Hf(NMe2)4's N bonded to 2 C and Hf; its own record has a doubt; its sort is unchecked against measurements", "r²SCAN": -0.51, "HSE06": -0.5, "PBEsol": -0.5}], "agreement": {"margin": 0.1, "all methods": {"on_each_member's_sign": {"agree": 2, "disagree": 0}, "on_each_pair's_order": {"agree": 1, "disagree": 0}}, "HSE06 against r²SCAN": {"on_each_member's_sign": {"agree": 2, "disagree": 0}, "on_each_pair's_order": {"agree": 1, "disagree": 0}, "mean_difference": 0.045, "mean_absolute_difference_as_percent_of_the_mean_size": 4.2, "mean_absolute_difference_in_changes_between_members_as_percent_of_their_mean_size": 3.3}, "PBEsol against r²SCAN": {"on_each_member's_sign": {"agree": 2, "disagree": 0}, "on_each_pair's_order": {"agree": 1, "disagree": 0}, "mean_difference": -0.01, "mean_absolute_difference_as_percent_of_the_mean_size": 1.9, "mean_absolute_difference_in_changes_between_members_as_percent_of_their_mean_size": 1.9}}}, {"quantity": "C 1s binding energy from the clean face's vacuum level, in eV", "methods_and_checks": ["Plane-wave PAW DFT in VASP 6.6.1, as the difference of total energies with and without a core hole, corrected on a surface for the hole's periodic images. Each functional takes the same structure, which r²SCAN+rVV10 in our DFT code relaxed, mostly from a learned potential's proposal. Each element's binding energies are tied to one measured line, so the functionals' agreement on their size shows little, and it's their changes between members that test them. The runs have a frozen core, and on our test molecules r²SCAN's 2p shifts of Al, Si, P and S were on average 6 to 7% larger than all-electron PySCF's, by up to 0.6 eV, and some metals' were off by as large a share or more. A small shift whose initial- and final-state parts nearly cancel can be off by a larger one. A member with unlike atoms of an element gives the sort that its note names. Unless the quantity names an element, that atom can be of another element from one member to the next, as the one that binds comes first. Outside metals each face has its own zero, its vacuum level, so a change of binding energy between faces includes that of their potentials, and spectra wouldn't show it as it stands. Members can differ in their site and coverage, and their own records have the known errors."], "members": [{"member": "AlN(0001), with three F for every four top Al atoms", "note": "1s of C in Hf(NMe2)4, bonded to 3 H and N; the mean of 6 at 291.26 and 2 at 291.42 in r²SCAN; its own record has a doubt; its sort is unchecked against measurements", "r²SCAN": 291.3, "HSE06": 291.35, "PBEsol": 291.31}, {"member": "AlN(0001), with OH on three in four of the top Al atoms and H₂O on the rest", "note": "1s of C in Hf(NMe2)4, bonded to 3 H and N; its own record has a doubt; its sort is unchecked against measurements", "r²SCAN": 290.28, "HSE06": 290.31, "PBEsol": 290.24}], "agreement": {"margin": 0.1, "all methods": {"on_each_member's_sign": {"agree": 2, "disagree": 0}, "on_each_pair's_order": {"agree": 1, "disagree": 0}}, "HSE06 against r²SCAN": {"on_each_member's_sign": {"agree": 2, "disagree": 0}, "on_each_pair's_order": {"agree": 1, "disagree": 0}, "mean_difference": 0.04, "mean_absolute_difference_as_percent_of_the_mean_size": 0.0, "mean_absolute_difference_in_changes_between_members_as_percent_of_their_mean_size": 2.0}, "PBEsol against r²SCAN": {"on_each_member's_sign": {"agree": 2, "disagree": 0}, "on_each_pair's_order": {"agree": 1, "disagree": 0}, "mean_difference": -0.015, "mean_absolute_difference_as_percent_of_the_mean_size": 0.0, "mean_absolute_difference_in_changes_between_members_as_percent_of_their_mean_size": 4.9}}}, {"quantity": "shift from free Hf(NMe2)4's C bonded to 3 H and N, in eV", "methods_and_checks": ["Plane-wave PAW DFT in VASP 6.6.1, as the difference of total energies with and without a core hole, corrected on a surface for the hole's periodic images. Each functional takes the same structure, which r²SCAN+rVV10 in our DFT code relaxed, mostly from a learned potential's proposal. Each element's binding energies are tied to one measured line, so the functionals' agreement on their size shows little, and it's their changes between members that test them. The runs have a frozen core, and on our test molecules r²SCAN's 2p shifts of Al, Si, P and S were on average 6 to 7% larger than all-electron PySCF's, by up to 0.6 eV, and some metals' were off by as large a share or more. A small shift whose initial- and final-state parts nearly cancel can be off by a larger one. A member with unlike atoms of an element gives the sort that its note names. Unless the quantity names an element, that atom can be of another element from one member to the next, as the one that binds comes first. Outside metals each face has its own zero, its vacuum level, so a change of binding energy between faces includes that of their potentials, and spectra wouldn't show it as it stands. Members can differ in their site and coverage, and their own records have the known errors."], "members": [{"member": "AlN(0001), with three F for every four top Al atoms", "note": "1s of C in Hf(NMe2)4, bonded to 3 H and N; the mean of 6 at 0.35 and 2 at 0.50 in r²SCAN; counted from free Hf(NMe2)4's C bonded to 3 H and N (the mean of 8 such atoms, at 290.92 eV in r²SCAN, which lie from 290.85 to 290.98); its own record has a doubt; its sort is unchecked against measurements", "r²SCAN": 0.38, "HSE06": 0.41, "PBEsol": 0.42}, {"member": "AlN(0001), with OH on three in four of the top Al atoms and H₂O on the rest", "note": "1s of C in Hf(NMe2)4, bonded to 3 H and N; counted from free Hf(NMe2)4's C bonded to 3 H and N (the mean of 8 such atoms, at 290.92 eV in r²SCAN, which lie from 290.85 to 290.98); its own record has a doubt; its sort is unchecked against measurements", "r²SCAN": -0.64, "HSE06": -0.63, "PBEsol": -0.66}], "agreement": {"margin": 0.1, "all methods": {"on_each_member's_sign": {"agree": 2, "disagree": 0}, "on_each_pair's_order": {"agree": 1, "disagree": 0}}, "HSE06 against r²SCAN": {"on_each_member's_sign": {"agree": 2, "disagree": 0}, "on_each_pair's_order": {"agree": 1, "disagree": 0}, "mean_difference": 0.02, "mean_absolute_difference_as_percent_of_the_mean_size": 3.9, "mean_absolute_difference_in_changes_between_members_as_percent_of_their_mean_size": 2.0}, "PBEsol against r²SCAN": {"on_each_member's_sign": {"agree": 2, "disagree": 0}, "on_each_pair's_order": {"agree": 1, "disagree": 0}, "mean_difference": 0.01, "mean_absolute_difference_as_percent_of_the_mean_size": 5.9, "mean_absolute_difference_in_changes_between_members_as_percent_of_their_mean_size": 5.9}}}]}